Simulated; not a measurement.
{"formula": "Hf2Ga", "space_group": "I4/mcm", "property": "dilute substitutional solute", "of": {"solute": "Al"}, "method": {"name": "r²SCAN supercell, relaxed in a fixed cell and corrected for its strain", "program": "dft", "known_error": "In pure non-magnetic metals, plain r²SCAN missed 22 measured heats of solution by 0.13 eV on average and up to 0.5, 32 changes of volume by 0.6 Å³ and up to 3.8, with transition metals' the worst, and 18 bindings with a vacancy by 0.07 eV and up to 0.2, and all three heats at saturation were 0.3 to 0.7 eV too high; no compound was checked."}, "notes": ["One atom of Al took the place of one of Ga or Hf in a supercell of 48 atoms that repeats every 10.5 Å, and the atoms were relaxed in the fixed cell. Each of two unlike sites was calculated.", "The values leave out spin–orbit coupling."], "values": {"replaces": "Ga", "heat_of_solution_from_its_element_eV": -0.93, "chemical_potential_of_the_replaced_atom_for_that_heat_from_its_element_eV": -1.4, "heat_of_solution_at_saturation_eV": 0.11, "change_of_volume_Å3_per_solute_atom": 1.7}, "structure": {"cell": {"a": 6.682, "c": 5.263}, "sites": [["Hf", "8h", 0.1541, 0.6541, 0], ["Ga", "4a", 0, 0, 0.25]], "relaxed_in": "r²SCAN", "starting_structure": "a measured one from the Crystallography Open Database"}, "ground_state": {"method": "r²SCAN", "program": "dft", "energy_above_hull_meV_per_atom": 0, "magnetic_order": "none"}, "notes_on_the_results": {"notes": ["Its heat of solution on Ga is −0.93 eV, counted from fcc Al (space group Fm-3m), so dissolving it gives off heat. That is for the growth of the host that favours the solute most, with a chemical potential, counted from the element at 0 K, of −1.40 eV for Ga, in equilibrium with elemental Hf. The heat would be 0.53 eV on Hf, in the growth that favours each. So those differences needn't be site preferences. The Al prefers the site of Ga to that of Hf by 1.55 eV where the host is grown poorest in Ga, and the site of Ga to that of Hf by 1.29 eV where it is poorest in Hf. At saturation the heat on Ga is 0.11 eV, with chemical potentials, counted from the elements at 0 K, of −1.04 eV for Al and −1.40 eV for Ga, in equilibrium with elemental Hf and solid Hf₄Al₃ from the Materials Project. The higher the heat at saturation, the less dissolves.", "With the Al on Ga, relaxing moves the nearest atoms: 2 Ga by 0.02 Å inwards; 8 Hf by 0.01 Å outwards. The Al stays on the site, and as nearest neighbours has 2 Ga at 2.61 Å and 8 Hf at 2.87 Å. By the cell's stress and the host's bulk modulus, each atom of Al would swell the crystal by 1.7 Å³, or 9% of a mean atom's volume. This state has no moments, and no run started with one on the solute.", "On Hf the Al would change the volume by −3.8 Å³, and has 4 Ga at 2.88 Å and 7 Hf at 2.96 to 3.38 Å.", "No site between the atoms was calculated. Each cell was relaxed again after the Al had been pushed 0.3 Å off its place, so that no symmetry could hold it. That gained no more than 0.02 eV. A lower form may still have been missed. Zero-point motion and the entropy of vibrations are left out."]}, "run_times": {"this_property": ["Choice of a supercell: 4 s on 16 vCPUs (AMD EPYC).", "r²SCAN single point, 3 runs (6 atoms, 1,536 k-points): 16 to 20 s each on 4 vCPUs (AMD EPYC), summing to 54 s.", "r²SCAN single point, 2 runs (48 atoms, 192 k-points): 1.9 to 3.4 min each on 16 vCPUs (AMD EPYC).", "r²SCAN relaxation in a fixed cell, 6 runs (48 atoms, 3×3×3 k-mesh): from 38 s (3 steps) to 2.2 min (5 steps) on 16 vCPUs (AMD EPYC), summing to 7.7 min.", "Together these used 3.5 vCPU-hours.", "Its runs, timed or not, include those on the perfect crystal, but not any shared ones behind its elements' energies and its competing phases."]}}